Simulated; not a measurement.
{"material": "CaGa2", "space_group": "P6/mmm (191)", "method": "Plane-wave PAW DFT in our DFT code, on a perfect, fully ordered crystal, which may really be disordered, or stable only at another pressure or temperature. The main method, r²SCAN, relaxed it at 0 K within its space group, and searched its primitive cell for a lower electronic or magnetic state. Its Fermi surface is in r²SCAN, PBEsol, LAK (the meta-GGA of Lebeda, Aschebrock and Kümmel), HSE06 and r²SCAN with spin–orbit coupling, all from that structure and any moments, with no further search. Spin–orbit coupling is left out unless it's named. The interpolated bands were cut into sheets at a row of energies, for a thermal mean at 295 K, and Chambers's formula was summed over the electrons' semiclassical orbits on them, without magnetic breakdown. Except in any section on phonons, the scattering isn't calculated. Every state is assumed to have either the same mean free path λ or the same relaxation time, whose size then cancels from the weak-field Hall coefficient.", "definitions": "The Hall tensor R is that of E = (R B) × J, and is negative for electrons. Its mean is a third of its trace. The Hall density is 1/|eR|, from that mean, and counts the carriers only for a single round pocket. ρλ is the resistivity times an equal path, and its mean is that of the mean conductivity. The Hall mobility is the size of the mean R over the mean resistivity, so in an anisotropic metal it mixes directions. It's left out where the anisotropy is extreme, or puts it above the mobility for every choice of axes. The ballistic conductance is per area of the named plane. x lies along a, y in the plane of a and b, and z at right angles to both.", "tests": "Our tests, as shares of a Hall tensor's largest component (or of 0.5e-10 m³/C, if that is more), for assumed scattering: in the main method, finer meshes and sheets moved about 4,000 metals' tensors at 0 K by a median 0.3%, about one in 100 by over 10%, and the worst by 56%. Our own sum over the triangles stands in for the orbits where the usual sheets failed, where ρλ differs over tenfold between directions, or where the tensors at 0 and 295 K lie very far apart. In PBEsol, VASP with BoltzTraP2 repeated 131 cells of up to 8 atoms within a median 2.5% for equal paths and 5% for equal times, though a tenth were over about 20% off, and the worst 73%. The finer settings moved the mean transverse magnetoresistance at 100 T nm by a median 0.3% of itself and up to 20%, where it's over 0.001%. HSE06's k-mesh is twice as coarse as the others', and neither it nor the phonons' meshes were tested.", "lab_check": "Our Hall coefficients missed their lab check, which was fixed beforehand for equal paths. In 15 nonmagnetic compounds at room temperature, two of them silicides and none an aluminide, the main method's differed from the measured ones by a median 59%, with one sign wrong, and 5 of 14 elements' signs were wrong too. For equal times the compounds' differed by 57%, with no sign wrong. With the phonons' own scattering they differed by 39%, with no sign wrong, in the 14 that gave a value. Most of the measurements are of films or were read off figures, and three doubtful ones were left out. Other studies of three of our worst misses, which we looked for only afterwards, differ from those used by up to tenfold and lie nearer to ours, so these figures may overstate our errors up to twofold.", "series": ["The Ca–Ga system: Hall coefficients", "Crystals in P6/mmm with 2 Ga and 1 X in the primitive cell: Hall coefficients"], "doubts": ["Some of these results are doubtful; see the notes after them."], "with_the_phonons'_scattering": {"method": "The linearised Boltzmann equation was solved at 295 K, at each functional's own 0 K lattice and without spin–orbit coupling, with harmonic phonons and their couplings from density-functional perturbation theory. It leaves out thermal expansion, anharmonicity, defects and all other scattering. The mean free path is ρλ over the resistivity, averaged over three axes.", "no_result": {"r²SCAN": "Its harmonic phonons have imaginary modes, of up to 2.8i meV, beside which the scattering has no converged value.", "PBEsol": "Its harmonic phonons have imaginary modes, of up to 11i meV, beside which the scattering has no converged value.", "RPBE": "Its harmonic phonons have imaginary modes, of up to 4.3i meV, beside which the scattering has no converged value."}}, "Hall_coefficient_at_295_K_for_assumed_scattering_1e-10_m3_C": {"r²SCAN": {"equal_mean_free_paths": {"field along a": 0.08, "field along c": 8.56, "mean": 2.91}, "equal_relaxation_times": {"field along a": -1.43, "field along c": 13.7, "mean": 3.61}}, "PBEsol": {"equal_mean_free_paths": {"field along a": 0.019, "field along c": 8.28, "mean": 2.77}, "equal_relaxation_times": {"field along a": -1.33, "field along c": 13.8, "mean": 3.72}}, "LAK": {"equal_mean_free_paths": {"field along a": 0.062, "field along c": 8.35, "mean": 2.83}, "equal_relaxation_times": {"field along a": -1.34, "field along c": 12.9, "mean": 3.41}}, "HSE06": {"equal_mean_free_paths": {"field along a": 0.247, "field along c": 8.61, "mean": 3.04}, "equal_relaxation_times": {"field along a": -1.32, "field along c": 12.5, "mean": 3.27}}, "r²SCAN with spin–orbit coupling": {"equal_mean_free_paths": {"field along a": 0.092, "field along c": 8.5, "mean": 2.9}, "equal_relaxation_times": {"field along a": -1.42, "field along c": 13.2, "mean": 3.44}}}, "its_mean_for_equal_paths": {"sign": "All 5 methods with a value have it positive, though they share that assumption.", "range_across_methods_1e-10_m3_C": 0.27, "as_percent_of_their_mean_size": 9.3}, "from_that_mean": {"r²SCAN": {"sign": "as of holes", "Hall_density_1e22_per_cm3": 2.15, "Hall_density_per_atom": 0.49, "Hall_mobility_for_each_nm_of_path_cm2_V_s": 1.79}, "PBEsol": {"sign": "as of holes", "Hall_density_1e22_per_cm3": 2.25, "Hall_density_per_atom": 0.514, "Hall_mobility_for_each_nm_of_path_cm2_V_s": 1.77}, "LAK": {"sign": "as of holes", "Hall_density_1e22_per_cm3": 2.21, "Hall_density_per_atom": 0.504, "Hall_mobility_for_each_nm_of_path_cm2_V_s": 1.77}, "HSE06": {"sign": "as of holes", "Hall_density_1e22_per_cm3": 2.06, "Hall_density_per_atom": 0.469, "Hall_mobility_for_each_nm_of_path_cm2_V_s": 1.85}, "r²SCAN with spin–orbit coupling": {"sign": "as of holes", "Hall_density_1e22_per_cm3": 2.16, "Hall_density_per_atom": 0.492, "Hall_mobility_for_each_nm_of_path_cm2_V_s": 1.77}}, "by_band_in_r²SCAN_for_equal_paths": {"about": "The bands near the Fermi level, upwards in energy, but for those with next to no part. Two that a screw axis sticks together on a face of the zone count as one.", "bands": [{"percent_of_the_conductivity": 8.5, "part_of_the_mean_Hall_coefficient_1e-10_m3_C": 1.24}, {"percent_of_the_conductivity": 50.1, "part_of_the_mean_Hall_coefficient_1e-10_m3_C": 3.22}, {"percent_of_the_conductivity": 41.4, "part_of_the_mean_Hall_coefficient_1e-10_m3_C": -1.55}]}, "magnetoresistance": {"about": "The rise of the resistivity in a field, in % and to no finer than 0.001, for equal paths. It depends only on the field times the path. A mean is over fields and currents along x, y and z. These values have no lab check.", "transverse_mean": {"r²SCAN": {"100 T nm": 0.45, "1000 T nm": 20.0}, "PBEsol": {"100 T nm": 0.45, "1000 T nm": 19.0}, "LAK": {"100 T nm": 0.43, "1000 T nm": 19.0}, "HSE06": {"100 T nm": 0.46, "1000 T nm": 21.0}, "r²SCAN with spin–orbit coupling": {"100 T nm": 0.45, "1000 T nm": 20.0}}, "longitudinal_mean": {"r²SCAN": {"100 T nm": 0.1, "1000 T nm": 5.1}, "PBEsol": {"100 T nm": 0.098, "1000 T nm": 5.1}, "LAK": {"100 T nm": 0.099, "1000 T nm": 5.1}, "HSE06": {"100 T nm": 0.11, "1000 T nm": 5.9}, "r²SCAN with spin–orbit coupling": {"100 T nm": 0.1, "1000 T nm": 5.2}}, "in_r²SCAN_at_100_T_nm": {"field along x": {"current along x": 0.15, "current along y": 0.37, "current along z": 0.4}, "field along y": {"current along x": 0.37, "current along y": 0.15, "current along z": 0.4}, "field along z": {"current along x": 0.57, "current along y": 0.57, "current along z": 0.008}}}, "Fermi_surface": {"r²SCAN": {"rho_lambda_1e-16_ohm_m2": {"along a": 16.5, "along c": 15.8, "mean": 16.3}, "mean_speed_1e5_m_s": 6.73, "ballistic_conductance_1e15_S_m2": {"(0001)": 0.46, "(10-10)": 0.454, "(11-20)": 0.457, "(10-11)": 0.459}}, "PBEsol": {"rho_lambda_1e-16_ohm_m2": {"along a": 16.3, "along c": 14.5, "mean": 15.7}, "mean_speed_1e5_m_s": 6.39, "ballistic_conductance_1e15_S_m2": {"(0001)": 0.491, "(10-10)": 0.465, "(11-20)": 0.467, "(10-11)": 0.48}}, "LAK": {"rho_lambda_1e-16_ohm_m2": {"along a": 16.4, "along c": 15.2, "mean": 16.0}, "mean_speed_1e5_m_s": 6.86, "ballistic_conductance_1e15_S_m2": {"(0001)": 0.475, "(10-10)": 0.459, "(11-20)": 0.462, "(10-11)": 0.47}}, "HSE06": {"rho_lambda_1e-16_ohm_m2": {"along a": 17.5, "along c": 14.6, "mean": 16.4}, "mean_speed_1e5_m_s": 7.58, "ballistic_conductance_1e15_S_m2": {"(0001)": 0.487, "(10-10)": 0.437, "(11-20)": 0.439, "(10-11)": 0.459}}, "r²SCAN with spin–orbit coupling": {"rho_lambda_1e-16_ohm_m2": {"along a": 16.6, "along c": 15.9, "mean": 16.3}, "mean_speed_1e5_m_s": 6.7, "ballistic_conductance_1e15_S_m2": {"(0001)": 0.459, "(10-10)": 0.453, "(11-20)": 0.456, "(10-11)": 0.458}}}, "at_0_K": {"Hall_coefficient_1e-10_m3_C": {"r²SCAN": {"equal_mean_free_paths": {"field along a": 0.071, "field along c": 8.46, "mean": 2.87}, "equal_relaxation_times": {"field along a": -1.42, "field along c": 13.7, "mean": 3.62}}}, "largest_change_of_a_component_with_finer_meshes_and_sheets_in_r²SCAN": {"equal_mean_free_paths": {"1e-10_m3_C": 0.005, "percent_of_the_largest_component": 0.1}, "equal_relaxation_times": {"1e-10_m3_C": 0.014, "percent_of_the_largest_component": 0.1}}}, "copper_calculated_likewise": {"Hall_coefficient_at_295_K_1e-10_m3_C": {"with_the_phonons'_scattering": {"r²SCAN": -0.399, "PBEsol": -0.389, "RPBE": -0.477}, "equal_mean_free_paths": {"r²SCAN": -0.357, "PBEsol": -0.358, "LAK": -0.35, "HSE06": -0.375}, "equal_relaxation_times": {"r²SCAN": -0.452, "PBEsol": -0.453, "LAK": -0.444, "HSE06": -0.472}}, "transverse_magnetoresistance_at_100_T_nm_percent": {"r²SCAN": 0.027, "PBEsol": 0.027, "LAK": 0.027, "HSE06": 0.028}}, "structure_in_r²SCAN": {"conventional_cell": {"lengths_A": [4.2443, 4.2443, 4.3893], "angles_deg": [90.0, 90.0, 120.0]}, "primitive_vectors_A": [[4.2443, 0.0, 0.0], [-2.1221, 3.6757, 0.0], [0.0, 0.0, 4.3893]], "fractional_sites": [["Ca", 0.0, 0.0, 0.0], ["Ga", 0.3333, 0.6667, 0.5], ["Ga", 0.6667, 0.3333, 0.5]]}, "notes_on_the_results": {"doubts": ["Its lattice has imaginary harmonic phonons at 295 K in r²SCAN, PBEsol and RPBE, of up to 11i meV. Whether the real crystal keeps this structure wasn't calculated. In PBEsol the program warned that its phonons hadn't converged with their meshes.", "For a field along at least one axis, the Hall coefficient's sign depends on the scattering."]}, "run_times": ["r²SCAN relaxation of the crystal, with a search for lower electronic states, in our DFT code (3 atoms): 19 s on 32 vCPUs (AMD EPYC).", "r²SCAN Fermi sheets at 295 K, with their orbits in a magnetic field, in our DFT code (3 atoms): 85 s on 16 vCPUs (AMD EPYC).", "r²SCAN Fermi sheets at 0 K, with their orbits in a magnetic field, in our DFT code, 2 runs (3 atoms): 19 to 44 s each on 16 vCPUs (Intel Xeon).", "PBEsol Fermi sheets at 295 K, with their orbits in a magnetic field, in our DFT code (3 atoms): 61 s on 16 vCPUs (AMD EPYC).", "LAK Fermi sheets at 295 K, with their orbits in a magnetic field, in our DFT code (3 atoms): 51 s on 16 vCPUs (AMD EPYC).", "HSE06 Fermi sheets at 295 K, with their orbits in a magnetic field, in our DFT code (3 atoms): 190 s on 16 vCPUs (Intel Xeon).", "r²SCAN with spin–orbit coupling Fermi sheets at 295 K, with their orbits in a magnetic field, in our DFT code (3 atoms): 43 s on 16 vCPUs (AMD EPYC).", "r²SCAN phonons and their Hall coefficient, in our DFT code (3 atoms): 235 s on 32 vCPUs (AMD EPYC).", "PBEsol relaxation of the crystal, with a search for lower electronic states, in our DFT code (3 atoms): 29 s on 32 vCPUs (Intel Xeon).", "PBEsol phonons and their Hall coefficient, in our DFT code (3 atoms): 391 s on 32 vCPUs (AMD EPYC).", "RPBE relaxation of the crystal, with a search for lower electronic states, in our DFT code (3 atoms): 29 s on 32 vCPUs (AMD EPYC 9755).", "RPBE phonons and their Hall coefficient, in our DFT code (3 atoms): 264 s on 32 vCPUs (AMD EPYC 9755)."]}